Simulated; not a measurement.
{"material": "amorphous SiO₂/largely crystalline HfO₂ with an oxide layer of 75% Ti and 25% Ce", "family": "dipole layers between amorphous silica and largely crystalline hafnia", "design": {"dopant": "Ti", "codopant": "Ce", "share": 25}, "added_cations_1e14_per_cm2": {"Ce": 1.81, "Ti": 5.44}, "method": "Learned potentials made this structure. NEP89 quenched the two films, and PET-MAD relaxed them, and then, with every mass set to 25 u, melted the middle of the stack at 5000 K, held it at 3200 K for 4.5 ps, cooled it to 1400 K in 9 ps and then to 100 K, and relaxed it. r²SCAN at 500 eV (PAW, Γ point, dipole correction) then relaxed it for up to 12 steps, towards 0.12 eV/Å. Atoms tagged 0 stayed where the potentials put them, and those tagged 2 moved as one body. The undoped stacks' and crystalline oxides' values were calculated beforehand in the DFT code, with the same PAW files. A threshold shift is the vacuum step of a blank, which is the same stack with a layer of HfO₂, less this stack's.", "check_against_measurements": "This method missed its check: for six elements, differences between mean shifts were 0.32 V off, where 0.25 was allowed and predicting no change gives 0.44. That supports a large change's direction, and not its size. The other quantities are unchecked. No measured shift was compared for Ce. Measured with Ti alone, in other stacks: about +0.25 V for 1 nm of its oxide (Maeng et al., Applied Physics Letters 96, 082905, 2010).", "limits": "There is no silicon channel, gate metal or fixed charge, and the layer was put at the interface by hand. The potentials have no explicit long-range electrostatics. PET-MAD's energies favour large dipoles more than r²SCAN's do, so it probably exaggerates differences between layers. The slab's free faces can set its gap. The melt's height is fixed by an assumed volume for each oxide, which the added thickness mostly repeats.", "note": "This is one small glass. Its step scatters from glass to glass by 0.6 to 1.2 V, depending on the layer, so only the mean of many is a prediction. A state's shares are as the DFT code divides it among the atoms, and another division would give other shares.", "zero_of_the_shifts": "The blank only adds HfO₂ to HfO₂, which should shift nothing, yet its vacuum step lies 0.26 ± 0.05 V from that of the stack with no layer, for an unknown cause. So the zero of these shifts is unsure by about that much, and those from the blank were mostly more negative than the measured ones.", "threshold_shift_of_all_cells_V": {"mean": -0.278, "standard_error": 0.061, "cells": 122, "mean_from_the_stack_with_no_layer": -0.015}, "r2SCAN": {"vacuum_step_hafnia_less_silica_eV": -1.459, "slab_gap_eV": 1.611, "highest_filled_state_shares": {"Si": 0.0, "O": 0.96, "Hf": 0.03, "Ce": 0.0, "Ti": 0.01}, "lowest_empty_state_shares": {"Si": 0.0, "O": 0.04, "Hf": 0.0, "Ce": 0.95, "Ti": 0.0}, "threshold_shift_V": -0.373, "largest_force_left_eV_per_angstrom": 0.069, "dopants": {"Ce": {"effective_coordination_number": 4.41, "oxygen_bond_angstrom": 2.206, "share_of_its_oxygens_on_Si": 0.1, "share_of_its_oxygens_on_Hf": 0.8}, "Ti": {"effective_coordination_number": 4.5, "oxygen_bond_angstrom": 1.89, "share_of_its_oxygens_on_Si": 0.37, "share_of_its_oxygens_on_Hf": 0.59}}, "Si_O_Si_bridges": 41, "oxygens_on_one_Si": 14, "O_O_bonds": 0}, "structure_from_the_learned_potentials": {"cell_angstrom": [10.5, 10.5, 29.0], "elements": "Si O O O O Si O Si O O O O O O O O Si O O O O Si Si O Si Si Si Si O O O O O O O O O Si O O O Si Si O O O Si O Si Si Si Si O O Si O O O O O O O Si Si O O Si Si O Si O O Hf O O O Hf O O Hf O Hf Hf Hf O O O Hf Hf Hf O O O O O O O O O O O Hf O Hf Hf O O O Hf Hf O Hf O Hf O O O O O Hf Hf O O O O O Hf O O O O Hf Hf O Hf O O O O O O O Hf Hf O O Ce O Ti O O Ti O O O Ti O O Ti O O Ce Ti O O O O Ti", "tags": "111110011001101000000000011101110111111111001001100110110110101100000001212111111121211212121212122122221121111111212222212221112212211122221222111111111111111111111111", "positions_angstrom": [[1.62, 9.436, 11.249], [3.832, 5.87, 10.729], [2.055, 3.231, 13.461], [2.104, 7.954, 10.844], [4.283, 0.069, 10.479], [8.188, 0.898, 6.755], [1.486, 5.811, 5.106], [4.142, 0.033, 12.155], [1.843, 5.829, 12.397], [5.612, 6.841, 7.102], [10.018, 4.666, 8.365], [8.007, 2.99, 9.788], [10.051, 5.02, 13.315], [2.063, 1.444, 7.726], [8.892, 8.987, 10.13], [3.98, 1.221, 5.777], [5.26, 0.381, 6.348], [0.76, 6.857, 7.421], [5.217, 0.581, 7.948], [10.128, 4.132, 5.859], [8.543, 2.496, 7.081], [6.962, 6.324, 7.901], [1.515, 7.2, 6.015], [6.756, 0.891, 5.943], [4.861, 9.972, 9.057], [2.3, 6.346, 10.948], [9.302, 2.142, 10.363], [7.707, 2.906, 15.09], [9.312, 0.175, 5.78], [3.998, 3.274, 15.106], [5.772, 4.008, 10.929], [5.872, 6.462, 12.162], [3.102, 7.544, 6.229], [0.147, 9.404, 11.972], [5.069, 9.383, 12.87], [2.586, 10.083, 12.347], [6.278, 9.378, 9.625], [9.121, 3.971, 12.529], [1.532, 10.376, 9.932], [10.331, 1.693, 9.188], [6.84, 5.488, 9.277], [4.949, 5.189, 11.693], [1.259, 4.335, 5.819], [4.125, 8.691, 8.363], [1.453, 5.697, 9.733], [7.865, 5.227, 7.035], [2.407, 1.551, 6.096], [3.552, 5.678, 16.462], [2.582, 6.88, 16.054], [0.943, 5.465, 8.242], [9.067, 4.085, 7.114], [7.741, 9.142, 9.021], [4.19, 1.569, 12.814], [0.387, 9.993, 7.645], [9.104, 9.781, 11.507], [7.162, 1.38, 15.31], [1.448, 0.438, 5.4], [8.81, 0.832, 11.183], [1.521, 7.005, 17.346], [7.754, 7.709, 8.334], [10.004, 3.075, 11.485], [8.077, 10.421, 8.1], [7.233, 4.33, 10.34], [3.671, 2.964, 13.514], [0.643, 8.482, 5.462], [5.111, 9.277, 6.023], [0.287, 9.986, 6.022], [4.492, 8.036, 6.907], [2.027, 2.975, 5.362], [0.948, 0.635, 8.646], [1.867, 4.512, 7.322], [4.294, 4.328, 12.883], [8.382, 9.727, 22.356], [6.51, 3.977, 15.079], [4.501, 9.72, 23.842], [9.235, 6.424, 15.548], [9.147, 1.029, 19.645], [4.021, 8.224, 18.415], [0.561, 8.955, 15.242], [0.127, 2.625, 16.992], [8.6, 5.952, 20.281], [5.354, 7.819, 19.83], [0.547, 0.966, 23.453], [2.029, 8.062, 19.169], [7.267, 0.978, 22.073], [5.78, 5.743, 19.638], [3.29, 8.264, 15.664], [5.799, 0.973, 23.466], [7.597, 7.5, 16.789], [3.139, 6.211, 22.362], [4.249, 0.788, 15.816], [1.692, 9.713, 23.88], [6.159, 9.25, 16.764], [4.501, 6.215, 23.843], [3.401, 6.481, 20.214], [1.694, 6.211, 23.88], [7.175, 1.06, 18.705], [6.946, 6.227, 23.894], [1.696, 2.712, 23.88], [0.623, 6.716, 19.931], [4.551, 4.471, 21.878], [0.549, 7.964, 23.457], [4.547, 0.968, 21.881], [0.548, 4.464, 23.456], [4.106, 9.618, 16.825], [4.307, 0.846, 18.327], [4.504, 2.723, 23.835], [6.489, 5.839, 16.958], [5.48, 1.137, 19.922], [9.23, 7.853, 19.631], [4.788, 3.706, 17.703], [2.327, 1.014, 19.157], [2.11, 9.973, 17.618], [0.356, 4.776, 19.967], [9.794, 0.978, 21.869], [3.448, 2.422, 20.219], [9.799, 7.972, 21.873], [4.552, 7.963, 21.884], [9.752, 9.727, 23.827], [5.798, 4.473, 23.468], [8.384, 6.227, 22.362], [7.303, 7.785, 14.628], [7.269, 7.975, 22.076], [6.947, 2.725, 23.888], [6.944, 9.725, 23.885], [8.605, 9.721, 20.308], [4.115, 4.433, 19.598], [9.256, 6.821, 17.846], [2.021, 0.964, 22.065], [9.753, 6.222, 23.835], [5.942, 3.167, 19.96], [8.382, 2.728, 22.357], [3.137, 9.714, 22.363], [2.629, 9.765, 20.23], [7.521, 0.252, 16.845], [5.696, 9.717, 20.253], [9.796, 4.475, 21.872], [2.025, 7.962, 22.072], [7.269, 4.48, 22.078], [2.021, 4.463, 22.067], [8.616, 2.865, 20.237], [9.755, 2.723, 23.829], [5.8, 7.971, 23.471], [3.137, 2.715, 22.358], [1.438, 6.396, 14.971], [5.079, 6.54, 14.612], [7.362, 4.468, 19.036], [8.708, 3.101, 16.361], [5.234, 5.124, 15.799], [7.228, 7.899, 18.821], [0.178, 9.006, 18.757], [3.917, 2.334, 16.712], [9.412, 0.768, 17.651], [2.251, 2.294, 17.408], [0.635, 4.214, 15.813], [0.296, 9.967, 16.733], [10.087, 4.441, 18.162], [0.498, 1.862, 19.223], [5.859, 7.724, 13.493], [8.28, 9.179, 12.732], [0.535, 1.005, 15.87], [9.552, 8.104, 14.162], [0.006, 5.824, 16.7], [8.424, 3.008, 13.619], [2.111, 4.412, 19.311], [8.822, 9.23, 16.342], [8.135, 4.855, 11.587], [1.261, 4.842, 13.853]]}, "structure_after_r2SCAN": {"cell_angstrom": [10.5, 10.5, 29.0], "elements": "Si O O O O Si O Si O O O O O O O O Si O O O O Si Si O Si Si Si Si O O O O O O O O O Si O O O Si Si O O O Si O Si Si Si Si O O Si O O O O O O O Si Si O O Si Si O Si O O Hf O O O Hf O O Hf O Hf Hf Hf O O O Hf Hf Hf O O O O O O O O O O O Hf O Hf Hf O O O Hf Hf O Hf O Hf O O O O O Hf Hf O O O O O Hf O O O O Hf Hf O Hf O O O O O O O Hf Hf O O Ce O Ti O O Ti O O O Ti O O Ti O O Ce Ti O O O O Ti", "tags": "111110011001101000000000011101110111111111001001100110110110101100000001212111111121211212121212122122221121111111212222212221112212211122221222111111111111111111111111", "positions_angstrom": [[1.606, 9.436, 11.24], [3.801, 5.848, 10.644], [1.957, 3.229, 13.373], [2.128, 7.97, 10.832], [4.255, 0.073, 10.464], [8.188, 0.898, 6.755], [1.486, 5.811, 5.106], [4.094, 0.055, 12.133], [1.846, 5.862, 12.382], [5.612, 6.841, 7.102], [10.018, 4.666, 8.365], [8.003, 3.019, 9.739], [10.004, 5.095, 13.238], [2.063, 1.444, 7.726], [8.858, 9.004, 10.154], [3.98, 1.221, 5.777], [5.26, 0.381, 6.348], [0.76, 6.857, 7.421], [5.217, 0.581, 7.948], [10.128, 4.132, 5.859], [8.543, 2.496, 7.081], [6.962, 6.324, 7.901], [1.515, 7.2, 6.015], [6.756, 0.891, 5.943], [4.861, 9.972, 9.057], [2.291, 6.355, 10.924], [9.322, 2.205, 10.304], [7.583, 2.948, 14.911], [9.312, 0.175, 5.78], [3.86, 3.384, 15.028], [5.762, 3.983, 10.903], [5.798, 6.443, 12.123], [3.102, 7.544, 6.229], [0.126, 9.38, 11.943], [4.998, 9.397, 12.85], [2.541, 10.112, 12.344], [6.272, 9.382, 9.629], [9.095, 4.048, 12.43], [1.513, 10.384, 9.935], [10.346, 1.727, 9.142], [6.769, 5.492, 9.254], [4.904, 5.168, 11.62], [1.259, 4.335, 5.819], [4.125, 8.691, 8.363], [1.409, 5.713, 9.739], [7.865, 5.227, 7.035], [2.407, 1.551, 6.096], [3.467, 5.776, 16.536], [2.489, 6.933, 16.008], [0.943, 5.465, 8.242], [9.067, 4.085, 7.114], [7.73, 9.144, 9.02], [4.138, 1.596, 12.773], [0.387, 9.993, 7.645], [9.11, 9.859, 11.484], [7.028, 1.423, 15.111], [1.448, 0.438, 5.4], [8.857, 0.899, 11.134], [1.387, 7.097, 17.26], [7.754, 7.709, 8.334], [10.012, 3.166, 11.409], [8.077, 10.421, 8.1], [7.204, 4.34, 10.294], [3.574, 2.985, 13.438], [0.643, 8.482, 5.462], [5.111, 9.277, 6.023], [0.287, 9.986, 6.022], [4.492, 8.036, 6.907], [2.027, 2.975, 5.362], [0.948, 0.635, 8.646], [1.867, 4.512, 7.322], [4.205, 4.318, 12.781], [8.143, 9.847, 22.182], [6.381, 4.011, 14.958], [4.262, 9.84, 23.668], [9.118, 6.44, 15.404], [8.929, 1.135, 19.472], [3.854, 8.357, 18.307], [0.44, 8.946, 15.172], [-0.024, 2.688, 16.85], [8.36, 6.066, 20.106], [5.191, 7.95, 19.693], [0.308, 1.086, 23.279], [1.848, 8.138, 19.07], [7.028, 1.098, 21.899], [5.538, 5.859, 19.477], [3.178, 8.312, 15.569], [5.56, 1.093, 23.292], [7.437, 7.574, 16.64], [2.9, 6.331, 22.188], [4.097, 0.874, 15.661], [1.453, 9.833, 23.706], [5.999, 9.324, 16.604], [4.262, 6.335, 23.67], [3.158, 6.585, 20.052], [1.455, 6.331, 23.707], [6.977, 1.179, 18.517], [6.708, 6.347, 23.72], [1.457, 2.832, 23.706], [0.403, 6.792, 19.807], [4.312, 4.591, 21.705], [0.31, 8.084, 23.283], [4.308, 1.088, 21.707], [0.309, 4.584, 23.282], [3.951, 9.708, 16.694], [4.12, 0.934, 18.188], [4.265, 2.843, 23.662], [6.421, 5.847, 16.85], [5.297, 1.244, 19.768], [9.045, 7.967, 19.476], [4.693, 3.774, 17.557], [2.124, 1.113, 19.006], [1.947, 10.078, 17.474], [0.137, 4.856, 19.808], [9.555, 1.098, 21.695], [3.225, 2.547, 20.044], [9.56, 8.092, 21.7], [4.312, 8.083, 21.71], [9.512, 9.847, 23.653], [5.559, 4.593, 23.294], [8.146, 6.347, 22.188], [7.153, 7.768, 14.491], [7.03, 8.095, 21.902], [6.708, 2.845, 23.714], [6.705, 9.845, 23.712], [8.4, 9.834, 20.136], [3.881, 4.549, 19.415], [9.12, 6.971, 17.682], [1.782, 1.084, 21.891], [9.514, 6.342, 23.661], [5.732, 3.274, 19.847], [8.143, 2.848, 22.184], [2.898, 9.834, 22.189], [2.441, 9.88, 20.081], [7.367, 0.322, 16.664], [5.55, 9.838, 20.123], [9.557, 4.595, 21.699], [1.786, 8.082, 21.898], [7.03, 4.6, 21.904], [1.782, 4.583, 21.893], [8.412, 2.987, 20.056], [9.516, 2.843, 23.655], [5.561, 8.091, 23.297], [2.898, 2.835, 22.184], [1.378, 6.42, 14.916], [4.871, 6.497, 14.555], [7.132, 4.579, 18.906], [8.596, 3.125, 16.167], [5.097, 5.106, 15.765], [7.043, 7.99, 18.661], [0.017, 9.105, 18.636], [3.773, 2.382, 16.605], [9.23, 0.802, 17.505], [2.095, 2.376, 17.259], [0.538, 4.275, 15.712], [0.148, 10.022, 16.612], [9.878, 4.549, 17.991], [0.297, 1.966, 19.052], [5.666, 7.686, 13.459], [8.266, 9.358, 12.743], [0.372, 1.059, 15.737], [9.443, 8.115, 14.034], [-0.124, 5.904, 16.588], [8.326, 3.078, 13.461], [1.89, 4.517, 19.129], [8.652, 9.285, 16.15], [8.122, 4.939, 11.49], [1.206, 4.858, 13.803]]}, "run_times": ["melt and quench of 2 cells with the learned potential PET-MAD, 64 runs (168 atoms): 2,931 to 5,860 s each on 4 vCPUs (AMD EPYC).", "r²SCAN relaxation, 128 runs (168 atoms): 215 to 11,271 s each on 16 vCPUs (AMD EPYC, Intel Xeon).", "HSE06 single point, 4 runs (168 atoms): 455 to 694 s each on 16 vCPUs (AMD EPYC)."]}